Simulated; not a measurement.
{"formula": "Sr3P3O10Cl", "space_group": "Pnma", "property": "Bader charges", "method": {"name": "r²SCAN, with Bader's analysis of the density", "program": "our DFT code", "known_error": "In our tests on over 100 crystals, our DFT code's and VASP's mean charges of an element differed by 0.01 e in the median, and by about 0.3 e at most, in perchlorates, where our DFT code's match a calculation with all the electrons."}, "notes": ["Sites are numbered by element in the order of the structure's list, and are given only where an element's atoms differ by 0.05 e or more.", "A Bader charge is not an oxidation state: in a salt it's usually smaller, and in an alloy it also counts how the atoms share the space.", "Our own script averages the atoms' charges, and gives any maximum of the density on a bond between two like atoms of a non-metal or metalloid to those atoms.", "The remaining notes are on the crystal's structure and ground state.", "The gap in r²SCAN is typically 20 to 30% too narrow, by our tests."], "values": {"mean_charges_e": {"Sr": 1.7, "P": 3.86, "O": -1.59, "Cl": -0.81}, "charges_of_unlike_sites_e": {"O1": -1.57, "O2": -1.57, "O3": -1.58, "O4": -1.58, "O5": -1.63, "O6": -1.58}, "mean_basin_volumes_Å3": {"Sr": 17.0, "P": 2.8, "O": 15.8, "Cl": 31.0}}, "structure": {"cell": {"a": 10.613, "b": 10.75, "c": 8.77}, "sites": [["Sr", "4c", 0.236, 0.25, 0.1175], ["Sr", "8d", 0.0031, 0.0331, 0.7652], ["P", "4c", 0.239, 0.25, 0.6884], ["P", "8d", 0.2257, 0.0261, 0.4719], ["O", "4c", 0.1605, 0.25, 0.8304], ["O", "4c", 0.3791, 0.25, 0.7006], ["O", "8d", 0.1276, 0.5719, 0.5112], ["O", "8d", 0.14, 0.0119, 0.007], ["O", "8d", 0.1863, 0.1357, 0.5928], ["O", "8d", 0.2076, 0.0751, 0.3124], ["Cl", "4c", 0.4666, 0.25, 0.3157]], "relaxed_in": "r²SCAN", "starting_structure": "a measured one from the Crystallography Open Database"}, "ground_state": {"method": "r²SCAN", "program": "our DFT code", "energy_above_hull_meV_per_atom": 1, "magnetic_order": "none"}, "run_times": {"this_property": ["Our DFT code, r²SCAN single point with Bader charges (68 atoms, 54 k-points): 59 s on 16 vCPUs (AMD EPYC)."]}}